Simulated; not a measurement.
{"formula": "BiTaO4", "space_group": "C2/c", "property": "effective masses", "method": {"name": "r²SCAN without spin–orbit coupling or phonons, as the bare bands' conductivity masses, averaged over each edge's carriers at 300 K", "program": "The DFT code and BoltzTraP2 26.3.1", "known_error": "Without spin–orbit coupling, masses in compounds of Tl, Pb, Bi, Po or At can be far off, and in our tests on two lead chalcogenides were about four times the measured ones or more."}, "notes": ["A carrier's mass is the harmonic mean over directions.", "The distance to the next band is the least at one k-point, among the states within 0.1 eV of the edge.", "Spin–orbit coupling on its heavy atoms can change the masses markedly.", "Coordinates of k are in the reciprocal axes of the conventional cell.", "The remaining notes are on the crystal's structure and ground state.", "With spin–orbit coupling a gap in r²SCAN is usually too narrow, so it needn't be nearer the real one than the gap without."], "caution": "The crystal's structure or ground state is in some doubt; see the notes after the results.", "structure": {"cell": {"a": 5.988, "b": 12.754, "c": 5.337, "beta": 112.09}, "sites": [["Bi", "4e", 0, 0.1723, 0.25], ["Ta", "4e", 0, 0.4326, 0.25], ["O", "8f", 0.1891, 0.455, 0.6452], ["O", "8f", 0.2325, 0.3229, 0.2786]], "relaxed_in": "r²SCAN", "starting_structure": "a calculated one from the Alexandria database"}, "values": {"electron_mass_mₑ": 1.7, "electron_masses_by_direction_mₑ": {"at 11° from the normal to the ab plane": 1.3, "at 11° from a": 1.6, "along b": 2.7}, "electron_density_of_states_mass_mₑ": 2.6, "effective_density_of_conduction_states_at_300_K_per_cm3": 1e+20, "conduction_bottom_at": "near k = (0.37, 1, −0.4)", "distance_to_the_next_conduction_band_eV": 0.91, "hole_mass_mₑ": 1.2, "hole_masses_by_direction_mₑ": {"at 8° from the normal to the bc plane": 0.65, "along b": 1.3, "at 8° from c": 11}, "hole_density_of_states_mass_mₑ": 3.0, "effective_density_of_valence_states_at_300_K_per_cm3": 1.3e+20, "valence_top_at": "near k = (0.48, 0, 0.16)", "distance_to_the_next_valence_band_eV": 0.46}, "ground_state": {"method": "r²SCAN", "program": "dft", "energy_above_hull_meV_per_atom": 147, "magnetic_order": "none"}, "notes_on_the_results": {"notes": ["The remaining notes are on the crystal's structure and ground state.", "The crystal lies 147 meV per atom above another structure of this formula, a measured one (COD 1532721) in space group Pnna.", "Without spin–orbit coupling, a wide gap in r²SCAN of an oxide of Bi is typically within about 10% of the measured edge of absorption."]}, "run_times": {"this_property": ["r²SCAN single point with band energies, 5 runs (12 atoms, 48 k-points): from 7 s (bands at 107 k-points) to 12 s (bands at 320 k-points) on 16 vCPUs (AMD EPYC), summing to 45 s.", "r²SCAN single point with band energies (12 atoms, 48 k-points, bands at 1 k-point): 7 s on 4 vCPUs (AMD EPYC).", "BoltzTraP2, band interpolation and Boltzmann transport (12 atoms, 4 bands, 620 irreducible k-points): 6 s on 4 vCPUs (Intel Xeon).", "Together these used 13 vCPU-minutes."]}}